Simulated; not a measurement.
{"title": "On amorphous HfOF₂, one Hf atom takes 2 H in exchange for the surface's halide", "sort": "ligand exchange", "process": "A model of a step in thermal atomic layer etching. Materials and reagents are varied systematically, so this pair needn't be a known or workable etch.", "surface": "amorphous HfOF₂. The reacting atom is one of the top Hf atoms, chosen for its bonds to F. As prepared it has 6 F as neighbours, of which 1 F is terminal. But the starting surface here is a rebuilt form that a search found, 0.24 eV below the prepared one in r²SCAN+rVV10, in which the Hf atom has moved 2.1 Å and has 6 F and 1 O as neighbours.", "notation": "Each energy is that of its equation's right side less the left, so it's negative where energy is released. What isn't in square brackets is a gas.", "series": [{"series": "On fluorides and fluorinated surfaces, a metal atom takes 2 H in exchange for the surface's halide", "what_changes": "the surface", "here": "amorphous HfOF₂"}, {"series": "On amorphous HfOF₂, one Hf atom takes 2 of an anionic ligand in exchange for the surface's halide", "what_changes": "the ligand", "here": "H"}, {"series": "On amorphous HfOF₂, one Hf atom takes one H after another", "what_changes": "their number", "here": 2}], "method": {"slab": "The slab is the lowest of 16 melts that were quenched within about 25 ps by the learned potential PET-MAD with D3(BJ). Both its sides were relaxed in r²SCAN+rVV10 before its lowest atoms were held. For this record DFT relaxed all but the 36 held atoms of the slab's 104 (Hf₂₆O₂₆F₅₂), in a periodic cell of 11.80 by 11.80 Å at 90° (1.39 nm²) that is 32.5 Å high.", "dft": "Plane-wave PAW DFT in our DFT code, with a cutoff of 570 eV (around which the plane waves fade out), the Γ point alone, Gaussian smearing of 0.02 eV and a dipole correction. Each gas is one molecule in a box, at the same cutoff. Structures were converged on r²SCAN+rVV10's own forces, to 0.03 eV/Å unless a doubt says otherwise, by our optimiser, in which a learned potential only chooses the next point. Each energy is then a single point with a search for lower electronic states, magnetic ones included. The values in HSE06-D3(BJ), rev-vdW-DF2, RPBE and ωB97M-V are such single points on r²SCAN+rVV10's structures, and not those methods' own minima or saddles. RPBE has no dispersion term, so can put a state that dispersion binds, as it does a large adsorbed molecule, far too high.", "search": "Each changed surface was searched with the potential PET-MAD-S 1.6, learned from r²SCAN without spin, with D3(BJ) added, in 144 to 624 relaxations from random starts, short hot dynamics, ligands placed anew and hops of anions. Only forms in which every ligand is whole and bonded to the reacting atom, and no other metal atom has moved by over 1.6 Å, were counted. Those counts include a deeper search, from new starts and with more moves of anions, for the surface with 2 H on its Hf atom and 2 F fewer and the surface without its Hf atom and 4 F. The vacancy was also searched without the limit on moves, which gained 0.1 eV at most. More starts were then made from these states' forms and their relatives' (with other ligands, or more or fewer, on this slab or a like one), and most were first relaxed and ranked with a second learned potential. Such a start led DFT to the given form of [the starting surface], [the surface with 1 H on its Hf atom and 1 F fewer] and [the surface with 2 H on its Hf atom and 2 F fewer]. This record's counts and times leave out that ranking, and the starts that weren't kept. Molecules' shapes and spins were searched with the learned potential OrbMol-v2. DFT relaxed the lowest one or few of each, and its own lowest is given. A lower form may exist."}, "known_errors": ["This sort missed our check against the temperatures at which chlorosilanes and TiCl₄ begin to etch fluoride powders, which tests only an order. Over 17 cases, the energy of an atom's whole removal from one flat face in r²SCAN+rVV10 put 28 of 38 like pairs (74%) in the measured order, where the mark was 75% and chance gives 50%. Those cases rest on seven slabs, and no other ligand or sort of surface was tested.", "A search with twice the effort and another seed led DFT to a form of one of the changed surfaces over 0.1 eV lower in 11 of 46 repeated cases (by up to 1.33 eV). Those repeats were made without any deeper search. On halides, slabs with 1.5 to 2.1 times the atoms changed 12 cases' energies by 0.076 eV on average (2.1% of their mean size), and by at most 0.22. VASP, on the same structures and where it found the same total moments, changed 26 cases' energies by 0.035 eV on average (1.3% of their mean size), and by at most 0.18. A finer k-mesh changed 24 cases' energies by 0.007 eV on average (0.2% of their mean size), and by at most 0.08.", "With two or more ligands on the atom, one search alone can miss a far lower form. ", "Molecules and crystals passed our check of the changes between like cases, against measured or tabulated enthalpies, which include the vibrations that these energies lack. r²SCAN+rVV10's mean errors, with their shares of the enthalpies' mean size, were 0.17 eV (5%) for 19 sublimations of halides, 0.10 eV (9%) for 13 gaseous dimers and adducts, 0.31 eV (33%) for 9 gas reactions that each exchange two to four F for Cl (half of it from InF₃ alone) and 0.33 eV (35%) for 4 reactions that form gaseous acetylacetonates. In the first two groups its values mostly lie above the enthalpies. On r²SCAN+rVV10's structures the four shares were 4, 8, 50 and 52% in HSE06-D3(BJ); 11, 10, 39 and 46% in rev-vdW-DF2; 43, 42, 41 and 53% in RPBE; 4, 5, 35 and 24% in ωB97M-V.", "Energies are electronic ones, extrapolated to no smearing, with no zero-point, thermal or entropy terms and no spin–orbit coupling. They hold for this slab and coverage, and the slab's size wasn't varied for this case.", "These are differences between minima. No barrier was calculated, nor any decomposition of the ligands, and each gas is the one written molecule, though some would condense or form larger ones."], "doubts": ["An amorphous surface has many unlike sites, and this is one site of one small model."], "values": [{"quantity": "energy to take up the last ligand from its acid", "definition": "[the surface with 1 H on its Hf atom and 1 F fewer] + H₂ → [the surface with 2 H on its Hf atom and 2 F fewer] + HF", "eV": {"r²SCAN+rVV10": 2.02, "HSE06-D3(BJ)": 1.74, "rev-vdW-DF2": 1.89, "RPBE": 1.64, "ωB97M-V": 1.92}, "agreement": "The 4 methods with dispersion agree on the sign, and span 0.28 eV, or 14% of r²SCAN+rVV10's value. RPBE, without dispersion, has the same sign as r²SCAN+rVV10."}, {"quantity": "energy for the atom to leave with its ligands", "definition": "[the surface with 2 H on its Hf atom and 2 F fewer] → [the surface without its Hf atom and 4 F] + HfH₂F₂", "eV": {"r²SCAN+rVV10": 3.67, "HSE06-D3(BJ)": 3.32, "rev-vdW-DF2": 2.93, "RPBE": 1.21, "ωB97M-V": 3.65}, "agreement": "The 4 methods with dispersion agree on the sign, and span 0.74 eV, or 20% of r²SCAN+rVV10's value. RPBE, without dispersion, has the same sign as r²SCAN+rVV10."}, {"quantity": "energy for the atom to leave as its plain halide", "definition": "[the starting surface] → [the surface without its Hf atom and 4 F] + HfF₄", "eV": {"r²SCAN+rVV10": 3.19, "HSE06-D3(BJ)": 2.64, "rev-vdW-DF2": 2.25, "ωB97M-V": 3.29}}, {"quantity": "energy of the whole removal from this site", "definition": "[the starting surface] + 2 H₂ → [the surface without its Hf atom and 4 F] + HfH₂F₂ + 2 HF", "eV": {"r²SCAN+rVV10": 7.7, "HSE06-D3(BJ)": 6.75, "rev-vdW-DF2": 6.63, "ωB97M-V": 7.48}}, {"quantity": "energy to take up the last ligand from another reagent", "definition": "[the surface with 1 H on its Hf atom and 1 F fewer] + SiH₄ → [the surface with 2 H on its Hf atom and 2 F fewer] + SiH₃F", "eV": {"r²SCAN+rVV10": 0.86, "HSE06-D3(BJ)": 0.74, "rev-vdW-DF2": 0.78, "ωB97M-V": 0.82}}, {"quantity": "energy of the whole removal from this site by that reagent", "definition": "[the starting surface] + 2 SiH₄ → [the surface without its Hf atom and 4 F] + HfH₂F₂ + 2 SiH₃F", "eV": {"r²SCAN+rVV10": 5.38, "HSE06-D3(BJ)": 4.75, "rev-vdW-DF2": 4.43, "ωB97M-V": 5.27}}], "notes": ["In the search for the surface with 1 H on its Hf atom and 1 F fewer, the learned potential met a form 0.34 eV below the given one, in which a ligand broke up or bonded to another atom than a metal's, and which DFT didn't calculate. That potential is unreliable where electrons pass to such a metal: it put a hydride on ZrF₄ 2.2 eV lower with its H moved to an F, which in r²SCAN+rVV10 is 2.7 eV higher.", "In the search for the surface with 2 H on its Hf atom and 2 F fewer, the learned potential met a form 1.27 eV below the given one, in which a ligand broke up or bonded to another atom than a metal's, and which DFT didn't calculate. That potential is unreliable where electrons pass to such a metal: it put a hydride on ZrF₄ 2.2 eV lower with its H moved to an F, which in r²SCAN+rVV10 is 2.7 eV higher.", "With 2 H, a form with a ligand on a neighbouring atom may lie lower.", "With 2 H, 1 H lies under the surface, and no way there was calculated. So that state's energy isn't that of binding on top."], "states": {"about": "All of these are r²SCAN+rVV10's, unless a key names another method. An atom's number is its place in the cell, and a bonded neighbour is any atom within about 1.3 times the sum of the covalent radii. A slab's gap and edges are those of the whole thin slab at its k-points, surface states and underside included, so they aren't the material's own. Where a molecule has no bound empty level, its LUMO is a state of its box. The dipole is the whole cell's, and is positive where its positive end is on top. Numbers differ from state to state. Positions are those of the reacting atom, its ligands and their bonded neighbours, or of the atoms around a vacancy, with the vacuum along +z.", "each": [{"state": "the starting surface", "formula": "Hf₂₆O₂₆F₅₂", "other_starts_relaxed_by_dft_lie_higher_by_eV": [0.24], "bonded_neighbours_Å": {"Hf59": "F48 1.88, F13 2.02, F25 2.12, F28 2.12, F46 2.13, F42 2.18, O89 2.20"}, "bonds_that_tie_it_to_the_surface_Å": {"Hf59": [2.02, 2.12, 2.12, 2.13, 2.18, 2.2]}, "bader_charges_e": {"Hf59": 2.86}, "gap_eV": {"r²SCAN+rVV10": 4.99, "HSE06-D3(BJ)": 6.2}, "band_edges_from_the_vacuum_eV": {"r²SCAN+rVV10": {"highest_filled": -8.75, "lowest_empty": -3.75}, "HSE06-D3(BJ)": {"highest_filled": -9.54, "lowest_empty": -3.34}}, "dipole_e_Å": -0.16, "positions_Å": "F13 4.50 -0.51 15.27; F25 7.27 -3.07 15.65; F28 6.74 0.88 15.06; F42 4.94 -2.58 16.37; F46 8.11 -1.32 14.35; F48 6.92 -0.79 17.37; Hf59 6.40 -1.14 15.60; O89 5.67 -2.30 13.86"}, {"state": "the surface with 1 H on its Hf atom and 1 F fewer", "formula": "Hf₂₆HO₂₆F₅₁", "other_starts_relaxed_by_dft_lie_higher_by_eV": [0.5, 0.6, 0.64, 0.76], "bonded_neighbours_Å": {"Hf58": "F47 1.88, F13 2.04, F45 2.13, F28 2.14, F25 2.18, H104 1.98, O88 2.18"}, "bonds_that_tie_it_to_the_surface_Å": {"Hf58": [2.04, 2.13, 2.14, 2.18, 2.18]}, "ligands'_bonds_to_metal_atoms_Å": ["H: H104–Hf55 1.98, H104–Hf58 1.98"], "rise_from_its_starting_place_Å": -0.03, "bader_charges_e": {"Hf58": 2.77, "H104": -0.53}, "gap_eV": {"r²SCAN+rVV10": 4.92, "HSE06-D3(BJ)": 6.03}, "dipole_e_Å": -0.12}, {"state": "the surface with 2 H on its Hf atom and 2 F fewer", "formula": "Hf₂₆H₂O₂₆F₅₀", "other_starts_relaxed_by_dft_lie_higher_by_eV": [0.6, 0.69, 0.79, 0.79], "bonded_neighbours_Å": {"Hf57": "F46 1.88, F13 2.05, F28 2.13, F25 2.19, H104 1.96, H103 1.99, O87 2.19"}, "bonds_that_tie_it_to_the_surface_Å": {"Hf57": [2.05, 2.13, 2.19, 2.19]}, "ligands'_bonds_to_metal_atoms_Å": ["H: H103–Hf54 2.05, H103–Hf57 1.99", "H: H104–Hf54 1.96, H104–Hf57 1.96"], "rise_from_its_starting_place_Å": -0.06, "bader_charges_e": {"Hf57": 2.67, "H103": -0.57, "H104": -0.53, "sum over the ligands": -1.1}, "gap_eV": {"r²SCAN+rVV10": 4.45, "HSE06-D3(BJ)": 5.46}, "band_edges_from_the_vacuum_eV": {"r²SCAN+rVV10": {"highest_filled": -8.29, "lowest_empty": -3.84}, "HSE06-D3(BJ)": {"highest_filled": -8.9, "lowest_empty": -3.44}}, "dipole_e_Å": -0.12, "positions_Å": "F13 4.50 -0.57 15.29; F25 5.03 -2.68 16.31; F28 6.78 0.86 15.06; F46 7.15 -0.97 17.27; Hf54 7.56 -3.23 13.55; Hf57 6.43 -1.18 15.54; O87 5.66 -2.32 13.83; H103 7.97 -1.37 14.30; H104 7.31 -2.93 15.48"}, {"state": "H₂", "formula": "H₂", "bonded_neighbours_Å": {"H1": "H2 0.74"}, "bader_charges_e": {"H1": 0.0, "H2": 0.0}}, {"state": "HF", "formula": "HF", "bonded_neighbours_Å": {"H1": "F2 0.92"}, "bader_charges_e": {"H1": 0.72, "F2": -0.72}}, {"state": "the surface without its Hf atom and 4 F", "formula": "Hf₂₅O₂₆F₄₈", "other_starts_relaxed_by_dft_lie_higher_by_eV": [0.02, 0.18, 0.25, 0.31], "bonded_neighbours_Å": {"O84": "Hf52 2.00, Hf49 2.10, Hf50 2.25", "F23": "Hf49 1.91", "Hf52": "F45 1.90, F11 2.25, O84 2.00, O91 2.01, O81 2.18, O86 2.30", "F26": "Hf61 1.88", "Hf49": "F23 1.91, F5 2.12, O99 2.01, O85 2.07, O84 2.10, O98 2.19", "Hf61": "F26 1.88, F47 2.04, F34 2.06, F6 2.07, F33 2.09, F9 2.13, F17 2.20", "F44": "Hf70 1.89", "Hf54": "O81 2.01, O96 2.01, O99 2.02, O94 2.08, F24 2.04, F36 2.16"}, "gap_eV": {"r²SCAN+rVV10": 5.14, "HSE06-D3(BJ)": 6.32}, "dipole_e_Å": -0.27, "positions_Å": "F23 4.69 -2.60 16.43; F26 7.35 1.70 15.04; F44 -0.54 -2.48 16.90; Hf49 3.75 -2.59 14.77; Hf52 7.45 -3.10 13.52; Hf54 4.78 -5.40 12.50; Hf61 6.44 1.83 13.40; O84 5.61 -2.37 13.82"}, {"state": "HfH₂F₂", "formula": "HfH₂F₂", "bonded_neighbours_Å": {"Hf1": "H3 1.83, H2 1.83, F4 1.87, F5 1.87"}, "bader_charges_e": {"Hf1": 2.47, "H2": -0.55, "H3": -0.55, "F4": -0.69, "F5": -0.69}, "homo_lumo_gap_eV": {"r²SCAN+rVV10": 5.05, "HSE06-D3(BJ)": 5.98}, "positions_Å": "Hf1 8.06 8.18 8.09; H2 7.52 9.38 6.81; H3 6.65 7.70 9.14; F4 9.35 9.01 9.17; F5 8.71 6.65 7.23"}, {"state": "HfF₄", "formula": "HfF₄", "bonded_neighbours_Å": {"Hf1": "F5 1.89, F2 1.89, F4 1.89, F3 1.89"}, "bader_charges_e": {"Hf1": 2.78, "F5": -0.69}}, {"state": "SiH₄", "formula": "SiH₄", "bonded_neighbours_Å": {"Si1": "H2 1.48, H4 1.48, H3 1.48, H5 1.48"}, "bader_charges_e": {"Si1": 2.77, "H5": -0.69}}, {"state": "SiH₃F", "formula": "SiH₃F", "bonded_neighbours_Å": {"Si1": "H3 1.48, H2 1.48, H4 1.48, F5 1.60"}, "bader_charges_e": {"Si1": 2.96, "H4": -0.7, "F5": -0.87}}]}, "run_times": ["r²SCAN+rVV10 relaxation in our DFT code, with the learned potential PET-MAD choosing the steps, 24 runs (99 to 104 atoms): 48 to 323 s each on 16 vCPUs (AMD EPYC, AMD EPYC 9755, Intel Xeon, Intel Xeon 6975P-C).", "r²SCAN+rVV10 single point in our DFT code, with a search for lower electronic states, 24 runs (99 to 104 atoms): 113 to 453 s each on 16 vCPUs (AMD EPYC, AMD EPYC 9755, Intel Xeon, Intel Xeon 6975P-C).", "search for low forms with the learned potential PET-MAD and D3(BJ), 7 runs (99 to 104 atoms): 1,495 to 4,129 s each on 16 vCPUs (AMD EPYC).", "search for low forms with the learned potential PET-MAD and D3(BJ) (104 atoms): 1,740 s on 32 vCPUs (AMD EPYC).", "rev-vdW-DF2 single point in our DFT code, with a search for lower electronic states, 5 runs (99 to 104 atoms): 53 to 137 s each on 16 vCPUs (AMD EPYC, AMD EPYC 9755).", "RPBE single point in our DFT code, with a search for lower electronic states, 5 runs (99 to 104 atoms): 50 to 140 s each on 16 vCPUs (AMD EPYC, AMD EPYC 9755, Intel Xeon).", "HSE06-D3(BJ) single point in our DFT code, with a search for lower electronic states, 3 runs (104 atoms): 21 to 26 s each on one H100.", "ωB97M-V single point in our DFT code, with a search for lower electronic states, 3 runs (104 atoms): 55 to 67 s each on one H100.", "search for a molecule's low forms with the learned potential OrbMol-v2, 6 runs (2 to 5 atoms): 13 to 18 s each on 8 vCPUs (AMD EPYC, Intel Xeon).", "r²SCAN+rVV10 relaxation of a molecule in our DFT code, with the learned potential OrbMol-v2 choosing the steps, 6 runs (2 to 5 atoms): 10 to 37 s each on 16 vCPUs (AMD EPYC).", "r²SCAN+rVV10 single point of a molecule in our DFT code, with a search for lower electronic states, 6 runs (2 to 5 atoms): 32 to 86 s each on 8 vCPUs (AMD EPYC).", "rev-vdW-DF2 single point of a molecule in our DFT code, with a search for lower electronic states, 6 runs (2 to 5 atoms): 16 to 49 s each on 8 vCPUs (AMD EPYC).", "RPBE single point of a molecule in our DFT code, with a search for lower electronic states, 6 runs (2 to 5 atoms): 8 to 29 s each on 8 vCPUs (AMD EPYC).", "HSE06-D3(BJ) single point of a molecule in our DFT code, with a search for lower electronic states, 5 runs (2 to 5 atoms): 19 to 56 s each on 8 vCPUs (AMD EPYC).", "ωB97M-V single point of a molecule in our DFT code, with a search for lower electronic states, 4 runs (2 to 5 atoms): 66 to 215 s each on 8 vCPUs (AMD EPYC).", "HSE06-D3(BJ) single point in our DFT code, with a search for lower electronic states, 2 runs (99 atoms): 599 to 848 s each on 16 vCPUs (AMD EPYC, Intel Xeon).", "ωB97M-V single point in our DFT code, with a search for lower electronic states, 2 runs (99 atoms): 1,665 to 1,842 s each on 16 vCPUs (AMD EPYC).", "a run of our DFT code that needed more memory (5 atoms): 81 s on 8 vCPUs (AMD EPYC).", "ωB97M-V single point of a molecule in our DFT code, with a search for lower electronic states (5 atoms): 18 s on one H200.", "HSE06-D3(BJ) single point of a molecule in our DFT code, with a search for lower electronic states (5 atoms): 11 s on one H200.", "ωB97M-V single point of a molecule in our DFT code, with a search for lower electronic states (5 atoms): 17 s on one H100."]}